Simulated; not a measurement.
{"formula": "Li4GeO4", "space_group": "Cmcm", "property": "point defect", "of": {"defect": "Mg on Li's site", "site": ["Li", "8e", 0.1612, 0, 0]}, "method": {"name": "r²SCAN supercell at one k-point, searched from several starting structures in PBEsol, corrected for its size, and set against HSE06's band edges", "program": "VASP 6.6.1, with our DFT code for the band edges and the permittivity, and pydefect 0.10.1 for the correction"}, "notes": ["Charges from +1 to −1 were calculated, in a supercell of 72 atoms whose images lie 9.5 Å apart. There, at one mean-value k-point, away from Γ, VASP relaxed twelve defect structures with PBEsol, and then, with r²SCAN, the best at each charge that the defect held. A relaxation stops, often at its first step in the second functional, once it is predicted to gain under 4 meV more in the first or 8 meV in the second, and that gain is counted. One that runs out of steps may have up to 50 meV left. The size correction (after Kumagai and Oba) uses a static permittivity of 6.5 to 7.4 by axis. Of two sites it is on the one that is lowest at a charge of +1, by 0.12 eV in PBEsol. Its other charges were started only there, and on another site its levels may differ.", "This Mg has its usual valence at a charge of +1, so at −1 the last electrons may be trapped on the host's atoms beside it, or lie in its own 3s shell. Only the nearest neighbours are listed, so longer bonds may be left out. HSE06 often makes so wide a gap too narrow, by a few tenths of an eV or, in the widest, by over 2 eV, so levels may lie further from one edge or both than is given, and one just inside the true gap may be missed. The edges' error also passes into the formation energies of charged states, and of those with a shallow or localised carrier.", "The remaining notes are on the crystal's structure and ground state.", "The gap in r²SCAN is typically 20 to 30% too narrow, by our tests."], "caution": "The crystal's structure or ground state is in some doubt; see the notes after the results.", "values": {"host_band_gap_eV": 6.19, "stable_charges": [1, -1], "transition_levels": [{"charges": "+1/-1", "above_valence_band_eV": 5.58, "below_conduction_band_eV": 0.61}], "formation_energy_with_fermi_level_at_valence_band_top_eV": {"+1": -2.64, "-1": 8.52}, "formation_energy_with_fermi_level_in_mid_gap_eV": 0.46, "growth_for_these_energies": {"favours_the_defect": "most", "chemical_potentials_from_elements_at_0_K_eV": {"Mg": -2.19, "Li": -1.08}, "in_equilibrium_with": ["elemental Ge", "solid MgO from the Materials Project"]}}, "structure": {"cell": {"a": 7.754, "b": 7.307, "c": 6.038}, "sites": [["Li", "8e", 0.1612, 0, 0], ["Li", "8g", 0.1474, 0.2721, 0.25], ["Ge", "4c", 0, 0.6601, 0.25], ["O", "8f", 0, 0.2042, 0.5067], ["O", "8g", 0.1951, 0.5366, 0.25]], "relaxed_in": "r²SCAN", "starting_structure": "a measured one from the Crystallography Open Database"}, "ground_state": {"method": "r²SCAN", "program": "our DFT code", "energy_above_hull_meV_per_atom": 0, "magnetic_order": "none"}, "notes_on_the_results": {"notes": ["Aligned by the mean electrostatic potential, HSE06's valence-band top lies 0.83 eV below r²SCAN's, and its conduction-band bottom 0.31 eV above r²SCAN's, whose gap is 5.05 eV with the supercell's settings. Unless it is said below, a deep level stays put while those edges move, so its depth changes by that edge's shift.", "The level (+1/−1) takes more than one electron at once (negative U), and there the charge 0 lies 0.44 eV higher by a hydrogen-like estimate.", "At a charge of +1, it has 4 O at 1.92 to 1.94 Å, where Li had 4 O at 1.90 to 1.95 Å. At a charge of −1, it has 4 O at 1.92 to 2.00 Å, where Li had 4 O at 1.90 to 1.95 Å, and lies 0.3 Å off the site.", "At a charge of −1 the extra electrons spread widely from each of the search's usual starting structures that settled in PBEsol, whose conduction band lies too low. So four distorted starting structures were relaxed again at a k-point where that band lies 0.61 eV higher. The lowest structure that kept those electrons localised was relaxed in r²SCAN at the usual k-point, and kept them there too.", "O₂ is taken as no richer than at 1000 K and 1 bar, and all else is at 0 K. With the Fermi level less than 2.64 eV above the valence-band top its energy is below zero, so it would form until it had pushed the Fermi level back.", "The remaining notes are on the crystal's structure and ground state.", "Learned potentials relaxed some other structures of this formula and put them higher, and DFT didn't calculate them, so one may still be lower."], "on_the_method": {"known_error": "Twenty donors' levels were 0.15 eV from measured ones on average, but the seven deeper than 0.1 eV were 0.4 off and the worst 1.4; formation energies were 0.5 eV off for Schottky and Frenkel pairs, nearly all in halides, and a like calculation of neutral oxygen vacancies was 0.8 eV off."}}, "run_times": {"this_property": ["Our DFT code, r²SCAN single point (18 atoms, 60 k-points): 8 s on 4 vCPUs (Intel Xeon 6975P-C).", "Our DFT code, HSE06 single point (18 atoms, 32 k-points): 9 s on 16 vCPUs (AMD EPYC 9R45).", "Our DFT code, r²SCAN single point with band energies (18 atoms, 108 k-points, bands at 4 k-points): 9 s on 4 vCPUs (Intel Xeon 6975P-C).", "Our DFT code, r²SCAN DFPT Γ-point phonons, permittivity and Born charges with their ground state (18 atoms, 60 k-points, further k-points of its own for the field's response): 24 s on 16 vCPUs (AMD EPYC).", "pydefect, finite-size charge corrections, 12 runs: 2 to 3 s each on 4 vCPUs, summing to 26 s.", "Its runs, timed or not, include those on the perfect crystal, and any on an element, but not those behind its hull of competing phases."]}}